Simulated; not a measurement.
{"formula": "Sr5Ga9", "space_group": "Cmcm", "property": "electric field gradients and quadrupole couplings", "method": {"name": "r²SCAN", "program": "dft", "known_error": "In our tests on 74 crystals, 83 quadrupole couplings of various elements lay typically 10% from the measured ones, and within 25% four times in five, though small ones can be far off."}, "notes": ["The gradients are for atoms at rest. Vzz is the tensor's principal value of largest size. A coupling is the size of eQVzz/h, for the isotope's tabulated quadrupole moment Q (Stone, IAEA, INDC(NDS)-0833, 2021). A site's number counts its element's sites in the structure's order."], "caution": "Some of these results are doubtful; see the notes after them.", "structure": {"cell": {"a": 4.664, "b": 11.066, "c": 26.458}, "sites": [["Sr", "4c", 0, 0.1258, 0.25], ["Sr", "8f", 0, 0.1585, 0.6668], ["Sr", "8f", 0, 0.351, 0.5417], ["Ga", "4c", 0, 0.4243, 0.25], ["Ga", "8f", 0, 0.0467, 0.5476], ["Ga", "8f", 0, 0.1298, 0.1222], ["Ga", "8f", 0, 0.3642, 0.0848], ["Ga", "8f", 0, 0.4588, 0.6606]], "relaxed_in": "r²SCAN", "starting_structure": "a guess, made by putting other elements into another crystal's structure, and relaxing or resizing it with learned potentials"}, "values": {"sites": {"Sr1": {"Vzz_1e21_V_per_m2": -1.34, "asymmetry": 0.25, "isotope": "87Sr", "quadrupole_coupling_size_MHz": 9.86, "highest_NQR_line_MHz": 1.63}, "Sr2": {"Vzz_1e21_V_per_m2": 3.75, "asymmetry": 0.07, "isotope": "87Sr", "quadrupole_coupling_size_MHz": 27.6, "highest_NQR_line_MHz": 4.61}, "Sr3": {"Vzz_1e21_V_per_m2": 2.9, "asymmetry": 0.14, "isotope": "87Sr", "quadrupole_coupling_size_MHz": 21.4, "highest_NQR_line_MHz": 3.56}, "Ga1": {"Vzz_1e21_V_per_m2": 3.04, "asymmetry": 0.51, "Vzz_axis": "along c", "isotope": "69Ga", "quadrupole_coupling_size_MHz": 12.6, "highest_NQR_line_MHz": 6.56}, "Ga2": {"Vzz_1e21_V_per_m2": 1.32, "asymmetry": 0.98, "isotope": "69Ga", "quadrupole_coupling_size_MHz": 5.46, "highest_NQR_line_MHz": 3.14}, "Ga3": {"Vzz_1e21_V_per_m2": 2.22, "asymmetry": 0.59, "Vzz_axis": "at 72° to its shortest bond (to Ga)", "isotope": "69Ga", "quadrupole_coupling_size_MHz": 9.19, "highest_NQR_line_MHz": 4.86}, "Ga4": {"Vzz_1e21_V_per_m2": -1.51, "asymmetry": 0.77, "Vzz_axis": "at 66° to its shortest bond (to Ga)", "isotope": "69Ga", "quadrupole_coupling_size_MHz": 6.26, "highest_NQR_line_MHz": 3.42}, "Ga5": {"Vzz_1e21_V_per_m2": -1.78, "asymmetry": 0.52, "Vzz_axis": "at 12° to its shortest bond (to Ga)", "isotope": "69Ga", "quadrupole_coupling_size_MHz": 7.35, "highest_NQR_line_MHz": 3.83}}}, "ground_state": {"method": "r²SCAN", "program": "dft", "energy_above_hull_meV_per_atom": 38, "magnetic_order": "none"}, "notes_on_the_results": {"notes": ["At Ga3, a coarser mesh of k-points changes the gradient by 7%.", "At Ga4, a coarser mesh of k-points changes the gradient by 7%.", "By Löwdin's projections, Ga1's p orbital along the axis of Vzz holds 0.66 electrons, and the two across it 0.84 each on average; Ga3's p orbital along the axis of Vzz holds 0.67 electrons, and the two across it 0.74 each on average; Ga5's p orbital along the axis of Vzz holds 0.73 electrons, and the two across it 0.72 each on average. These counts move charge from anions to cations, so they compare only between sites with like neighbours, and to about 0.03 electron. In our tests an imbalance of under 0.2 electron followed the gradient poorly.", "At Sr1, Sr2 and Sr3, a coarser mesh of k-points may change the gradient by up to a quarter, or by 0.04 × 10²¹ V/m² where it is small.", "Where the asymmetry is near 1, Vzz's sign and axis say little."]}, "run_times": {"this_property": ["r²SCAN single point with electric field gradients, 2 runs (28 atoms): 30 s (80 k-points) and 1.7 min (150 k-points) on 16 vCPUs (Intel Xeon).", "r²SCAN single point (28 atoms, 150 k-points): 63 s on 16 vCPUs (AMD EPYC).", "Together these used 52 vCPU-minutes."]}}